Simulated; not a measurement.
{"formula": "PrGeBO5", "space_group": "P3_1", "property": "band gap under pressure", "method": {"name": "r²SCAN, from cells of slightly less and more volume with the shape and atoms relaxed, at 0 K", "program": "our DFT code", "known_error": "In our tests of r²SCAN on nine mostly stiff crystals without moments, the gap's dE/d ln V was on average 1.0 eV from the measured one and its dE/dP 7 meV per GPa, though a soft crystal's error per GPa can be many times that; none of those tests used our PAW files with 4f in the core."}, "notes": ["With 4f held in the core, the band edges are those of the other electrons, and the real crystal may have a 4f level between them.", "The remaining notes are on the crystal's structure and ground state.", "Pr is calculated as trivalent, with its 4f electrons held in the core, so their moment and levels are left out. Its PAW file is pslibrary's, regenerated with an added f projector that was set by agreement with VASP.", "Pr's filled 4f level can really lie above the anions' bands, and narrow the gap greatly.", "The gap in r²SCAN is usually too narrow, unless a real 4f level lies inside it."], "values": {"gap_slope_with_pressure_meV_per_GPa": 27.5, "gap_slope_with_log_volume_eV": -4.05, "least_direct_gap_slope_with_log_volume_eV": -3.91, "hydrostatic_bulk_modulus_GPa": 147}, "structure": {"cell": {"a": 6.983, "c": 6.802}, "sites": [["Pr", "3a", 0.0021, 0.4156, 0], ["Ge", "3a", 0.4226, 0.0066, 0.1673], ["B", "3a", 0.0163, 0.8996, 0.9697], ["O", "3a", 0.02, 0.0646, 0.1019], ["O", "3a", 0.138, 0.6126, 0.6762], ["O", "3a", 0.1564, 0.3508, 0.3439], ["O", "3a", 0.3259, 0.1411, 0.3278], ["O", "3a", 0.5474, 0.3892, 0.6535]], "relaxed_in": "r²SCAN", "starting_structure": "a calculated one from the Materials Project"}, "ground_state": {"method": "r²SCAN", "program": "our DFT code", "energy_above_hull_meV_per_atom": 0, "band_gap_eV": 4.83, "magnetic_order_without_4f_moments": "none"}, "notes_on_the_results": {"notes": ["With 2% less and more volume (steps of 0.02 in ln V), and the shape and atoms relaxed, the pressure changes by +3.06 and −2.84 GPa, which is a bulk modulus of 147 GPa. Each 1% of volume changes a by 0.37% and c by 0.26%.", "The r²SCAN gap changes by +79 meV when squeezed and by −83 meV when stretched, so dE/d ln V is −4.05 eV and dE/dP is 27.5 meV per GPa.", "The least direct gap changes by +76 meV when squeezed and by −80 meV when stretched, so its dE/d ln V is −3.91 eV and its dE/dP is 26.5 meV per GPa."]}, "run_times": {"this_property": ["Our DFT code, r²SCAN relaxation in a fixed cell, 5 runs (24 atoms, 150 k-points): from 23 s (3 steps) to 52 s (6 steps) on 16 vCPUs (AMD EPYC), summing to 2.9 min.", "Our DFT code, r²SCAN single point with band energies, 3 runs (24 atoms, 4×4×4 k-mesh): from 11 s (bands at 28 k-points) to 15 s (bands at 39 k-points) on 16 vCPUs (AMD EPYC), summing to 39 s.", "Together these used 56 vCPU-minutes."]}}